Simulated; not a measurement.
{"film": "amorphous In–Ga–Zn oxide (In:Ga:Zn = 2:1:1)", "defect": "an oxygen vacancy", "method": "Plane-wave PAW DFT in VASP 6.6.1, with the potentials In_d, Ga_d_GW, Zn, O and H, at 450 eV, in a periodic amorphous cell of about 72 metal atoms, made self-consistent at the one k-point (¼, ¼, ¼). Each run begins with a rough one in PBEsol, which in a charged cell gives a BRMIX warning, as it starts from neutral atoms. Every run is a single point at a structure that r²SCAN relaxed in our DFT code, in a cell that a learned potential had quenched. A defect's structure is a minimum from a search about one site. It needn't be the lowest there, nor its charge the stable one. The cell has one defect for about 100 O, and a uniform background cancels any charge. Its O are matched to the perfect film's by the least movement, which also names any vacant site, and a distance from the defect is from the nearest of that site and its H. r²SCAN and LAK are meta-GGAs, and HSE06 is a screened hybrid. A shift is a core electron's binding energy, as XPS sees it, less its element's mean in the perfect cell. An initial-state shift has no hole, and is that of the depth of r²SCAN's 1s level, for the metals too. A shift with the hole comes from the cost in total energy of taking an electron from one atom's O 1s, In 3d, Ga 2p or Zn 2p shell and out of the cell, while the valence electrons relax, without spin, and the atoms and the other core electrons are held. That cost less the 1s level's depth is set against its mean over eight O, or two atoms of that metal, drawn at random from the perfect cell, and the difference is added to the initial-state shift. A defect's cell is aligned with the perfect one on the levels of the half of the atoms that lie furthest from the defect. The atoms described are any hydroxyl's O, the nearest metal to any H on metal and, where electrons are trapped, the nearby metal or pair of metals whose spheres gain most s electrons in r²SCAN. Beside an H, those must also match the metals that hold the electrons in our DFT code. If that leaves no O or no metal, the most changed one is added, which is that within 4 Å whose 1s level the defect moves most, up or down. In, Ga and Zn count as bonded to O within 2.65, 2.35 and 2.5 Å, and to H within 2.45, 2.2 and 2.25, and H to O within 1.3.", "film's_making": "The film is modelled by 8 cubic, periodic and stoichiometric cells of 171 atoms, with no surface and no hydrogen of their own. A learned potential cooled each from a melt, at 10 K/ps from 1,900 to 700 K, at no pressure. r²SCAN relaxed the cells to zero pressure, though a cube keeps a shear stress of about 1 GPa, and aged them: it put a vacancy (neutral, and +2) or a proton at each O, or a hydride beside each metal atom, relaxed, undid that and relaxed again, and kept any form that was over 0.04 eV lower with no O–O or metal–metal bond. A wider search can still find lower ones. A sputtered or ALD film isn't made so, and its structure may differ.", "known_errors": "An initial-state shift can have the wrong sign beside a defect: in our first 450 or so defects, r²SCAN's hole added 0.4 to 1.0 eV at a hydroxyl, and took 0.3 to 1.0 eV from a metal with trapped electrons, 0.2 ± 0.1 from a hydride's metal and 0.1 ± 0.2 from an O beside a vacancy. Beside a charged defect that was alone, with no free carriers, the shifts would be roughly 0.2 eV higher for each positive charge and lower for each negative one, which can be 100% of them, and that isn't added. The few drawn atoms leave the zero of the shifts with a hole unsure by about 0.04 eV, or 8% of a shift of 0.5 eV. In five defects' cells, a cutoff of 600 eV or four k-points moved r²SCAN's shifts by at most 0.01 eV, or 2% of their mean size. Between gases, such shifts were within about 5% of those of PySCF with all electrons, though each metal had only two or three gases. No larger cell was tried, and no second code has repeated a film.", "lab_check": "Against hydroxyls' measured O 1s shifts in eight crystalline hydroxides and oxyhydroxides, r²SCAN's were 14% (0.16 eV) off on average, mostly too small, which passes our bar of 25%. LAK's and HSE06's were 12% off. In amorphous InGaZnO₄, ZnGa₂O₄ and ZnAl₂O₄, seven separations of O 1s from a metal's line, less the same in that metal's own oxide, were 92% (0.23 eV) off in r²SCAN, which misses that bar, though the sources themselves scatter by 0.1 to 0.3 eV. The shifts of metal–metal bonds in GaSe and InSe had the right sign and were 33% too small, but are too few for a test. No shift at a vacancy or a hydride was checked.", "series": "XPS shifts: oxygen vacancies in amorphous In–Ga–Zn oxide (In:Ga:Zn = 2:1:1)", "cell": {"name": "cell 1, site 106", "atoms_with_no_defect": "In36 Ga18 Zn18 O99", "side_Å": 13.07, "film's_density_g/cm³": 6.1}, "charge": "+2", "metals_about_the_vacant_site_in_the_perfect_film": "In4", "atoms_within_4_Å_of_the_defect_or_described_below,_by_their_numbers_in_this_cell,_xyz_in_Å": "the vacant site: 0.00 0.00 0.00; O 97: -0.93 1.11 1.48; In 29: 0.29 2.09 0.14; In 5: -2.11 -0.55 0.40; O 157: 1.49 1.08 -1.26; O 93: 1.87 -1.73 -0.62; In 7: 1.09 -0.74 -2.29; O 111: -1.54 -1.99 -1.09; O 151: -1.04 -2.02 1.68; In 23: 1.14 -2.14 1.54; O 102: -2.58 0.69 -1.34; O 104: -0.67 -0.23 -3.32; O 83: -0.82 3.02 -1.30; In 30: -1.34 1.67 -2.75; O 130: 2.12 2.96 0.56; Ga 39: 3.15 1.87 -0.66; O 115: 0.58 -0.98 3.60; Ga 41: 3.71 -1.16 -0.18; Zn 56: -2.15 -1.53 -2.90; Ga 46: -1.54 1.76 3.15; O 167: 3.89 0.57 0.46; Zn 65: -1.33 -1.28 3.51; O 86: 3.15 -1.81 1.65", "atoms": [{"line": "O 1s of atom 97", "is": "the most changed O within 4 Å", "neighbours_(and_how_many_O_each_metal_has)": "Ga at 1.89 Å (4 O), In at 2.07 Å (4 O), In at 2.30 Å (6 O)", "from_the_defect_Å": 2.07, "in_the_perfect_film": "Ga at 1.84 Å (4 O), In at 2.10 Å (5 O), In at 2.17 Å (5 O)", "moved_from_there_Å": 1.6, "initial-state_shift_in_r²SCAN_eV": 0.52, "of_which_the_change_from_the_perfect_film_eV": 0.53, "shift_with_the_hole_eV": {"r²SCAN": 0.44, "LAK": 0.5, "HSE06": 0.47}}, {"line": "In 3d of atom 29", "is": "the most changed metal within 4 Å", "neighbours": "O at 2.05, 2.07, 2.07 and 2.10 Å; nearest metal Ga at 2.98 Å", "from_the_defect_Å": 2.12, "in_the_perfect_film": "O at 2.06, 2.07, 2.10, 2.10 and 2.31 Å; nearest metal Ga at 3.11 Å", "moved_from_there_Å": 0.11, "initial-state_shift_in_r²SCAN_eV": 0.29, "of_which_the_change_from_the_perfect_film_eV": 0.42, "shift_with_the_hole_eV": {"r²SCAN": 0.25, "LAK": 0.26, "HSE06": 0.31}}], "other_atoms_within_4_Å": {"columns": "the atom (and its neighbours), its distance from the defect in Å, its initial-state shift in r²SCAN, and the change in that from the perfect film, in eV", "rows": ["In 5 (6 O) 2.22 0.33 0.16", "O 157 (In2Ga, was In3Ga) 2.23 -0.21 -0.45", "O 93 (In3Ga) 2.62 0.17 0.09", "In 7 (5 O) 2.64 0.10 -0.12", "O 111 (InGaZn) 2.74 -0.23 0.02", "O 151 (In3Zn) 2.83 0.43 0.16", "In 23 (6 O) 2.87 0.43 0.16", "O 102 (In3) 2.99 -0.39 -0.03", "O 104 (In2Zn) 3.39 -0.10 -0.13", "O 83 (In2Zn) 3.39 -0.17 0.11", "In 30 (5 O) 3.49 0.02 0.02", "O 130 (In2Ga) 3.69 0.09 0.29", "Ga 39 (4 O, was 6 O) 3.73 -0.01 0.12", "O 115 (In3Zn) 3.78 -0.14 0.04", "Ga 41 (5 O) 3.89 -0.26 0.10", "Zn 56 (4 O) 3.92 -0.51 -0.02", "Ga 46 (4 O) 3.93 0.44 0.10", "O 167 (Ga2Zn) 3.96 -0.49 0.13", "Zn 65 (4 O) 3.96 0.11 0.03", "O 86 (In2Ga) 3.99 -0.12 0.19"]}, "initial-state_shifts_in_r²SCAN_of_the_cell's_98_O": {"mean_change_from_the_perfect_film_of_the_12_within_4_Å_eV": 0.08, "greatest_eV": {"here": 0.96, "at_the_same_sites_in_the_perfect_film": 1.03}, "number_over_+0.8_eV": {"here": 1, "at_the_same_sites_in_the_perfect_film": 1}}, "rough_addition_to_the_shifts_beside_the_defect_if_it_were_alone,_with_no_background_or_free_carriers,_as_a_point_charge_in_the_film's_calculated_static_permittivity_eV": 0.37, "mean_seconds_for_one_hole_on_16_vCPUs,_with_the_last_two_starting_from_r²SCAN's_orbitals": {"the start in PBEsol": 284, "r²SCAN": 435, "LAK": 634, "HSE06": 2873}, "run_times": ["r²SCAN ground state, with core levels and field gradients, in VASP, 2 runs (170 to 171 atoms): 503 to 657 s each on 16 vCPUs (AMD EPYC, Intel Xeon).", "single points with a core hole in r²SCAN, then LAK, then HSE06, in VASP, 2 runs (170 atoms): 3,568 to 4,886 s each on 16 vCPUs (AMD EPYC).", "LAK ground state, with core levels and field gradients, in VASP (170 atoms): 824 s on 16 vCPUs (AMD EPYC).", "HSE06 ground state, with core levels and field gradients, in VASP (170 atoms): 2,999 s on 16 vCPUs (Intel Xeon)."]}